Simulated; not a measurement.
{"formula": "Ba4PdZn3", "space_group": "Pmm2", "property": "orbital make-up of the electronic states", "method": {"name": "r²SCAN, with Löwdin's projections of the states", "program": "our DFT code", "known_error": "In our tests on 61 crystals, our DFT code and VASP agreed within 0.05 eV on a centre and 1 point on a share nine times in ten, but another choice of orbitals often changes a share by 10 to 60% of itself, and typically moves a centre by 0.1 eV, or by 0.3 for an early metal's d and 0.7 for a metal's p."}, "notes": ["Our DFT code projects the states on free atoms' orbitals, made orthogonal by Löwdin's method, and our own script averages over energy, so counts and shares are approximate.", "A shell's centre is the mean energy of the middle 80% of its filled states, over all its element's atoms, and its marks are the means around their 10% and 90% points. Its count includes its share of the bonds, so a formally empty shell has one too.", "In our tests against measurement (in arXiv:1505.05245 and arXiv:2007.11150), r²SCAN put the d states of Zn and Cd 1.6 to 3.2 eV too high.", "Energies are from the Fermi level, and states are counted down to −12 eV, or −17 for Ba 5p and Zn 3d. A shell may have gaps between its marks, so its centre is a mean and needn't be a level. Weight in a distant band can pull a mark far out, and the centre too.", "Densities of states are of both spins, and are converged to about 5%, except beside narrow peaks and in dips. Those at the Fermi level are averaged over about 0.1 eV, so beside a steep edge they take in its tail.", "The rest of the states lies in shells that aren't named, such as most elements' outer s, or in no orbital, as between the atoms. Most metals' empty p shells aren't projected on, so their neighbours' counts and shares take in part of that weight.", "The empty d shell of Ba is projected on for the shares, and not for the counts.", "The d shell of Ba is wide enough to take in part of the neighbours' states, so its weight at the Fermi level can be too high.", "These states are calculated without spin–orbit coupling, which would split Ba 5p."], "structure": {"cell": {"a": 4.73, "b": 4.766, "c": 12.274}, "sites": [["Ba", "1a", 0, 0, 0], ["Ba", "1b", 0, 0.5, 0.4799], ["Ba", "1c", 0.5, 0, 0.7081], ["Ba", "1d", 0.5, 0.5, 0.2087], ["Pd", "1a", 0, 0, 0.301], ["Zn", "1b", 0, 0.5, 0.8024], ["Zn", "1c", 0.5, 0, 0.3977], ["Zn", "1d", 0.5, 0.5, 0.9056]], "relaxed_in": "r²SCAN", "starting_structure": "a calculated one from the Alexandria database"}, "values": {"filled_shells": {"Ba 5p": {"electrons_per_atom": 6.0, "centre_eV": -14.35, "lower_mark_eV": -14.6, "upper_mark_eV": -14.2}, "Pd 4d": {"electrons_per_atom": 9.7, "centre_eV": -2.82, "lower_mark_eV": -3.2, "upper_mark_eV": -2.4}, "Zn 3d": {"electrons_per_atom": 10.0, "centre_eV": -7.32, "lower_mark_eV": -7.5, "upper_mark_eV": -7.0}}, "states_at_the_fermi_level_per_eV_per_atom": 0.84, "mean_states_per_eV_per_atom_in_ranges_from_the_fermi_level": {"−1.5 to 0 eV": 0.52, "−0.3 to 0 eV": 0.76, "0 to 0.3 eV": 0.78, "0 to 1.5 eV": 1.15}, "shares_at_the_fermi_level_percent": {"Ba 5d": 65, "Pd 4d": 2, "the rest": 33}, "states_at_the_fermi_level_per_eV_per_atom_of_its_element": {"Ba 5d": 1.09, "Pd 4d": 0.11, "Zn 3d": 0.005}}, "ground_state": {"method": "r²SCAN", "program": "our DFT code", "energy_above_hull_meV_per_atom": 33, "magnetic_order": "none"}, "notes_on_the_results": {"notes": ["Within 1.5 eV of the Fermi level the density of states, per eV and atom and averaged over about 0.1 eV, is highest (1.45) at +0.50 eV. Within 1.5 eV of the Fermi level it is lowest (0.16) at −1.35 eV."]}, "run_times": {"this_property": ["Our DFT code, r²SCAN single point with density of states, 2 runs (8 atoms, 192 k-points, 1,176-point k-mesh for the density of states): 53 to 63 s each on 16 vCPUs.", "Of these, the runs added for the analysis of the shells (methods run: r²SCAN) used 17 vCPU-minutes.", "Of these, the runs added for the analysis of the Fermi level (methods run: r²SCAN) used 14 vCPU-minutes.", "A calculation may also rest on runs that weren't added for it."]}}